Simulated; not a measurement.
{"formula": "KIrCl6", "space_group": "C2/c", "property": "magnetic ground state among collinear orders", "method": {"name": "r²SCAN+rVV10", "program": "dft", "known_error": "On insulators without a U in our tests, it told rightly whether a magnet has a net moment or is an antiferromagnet in 124 of 135, missed measured ordered moments by 0.4 μB on average, and gave an order to 9 of 22 that really have none. Its competing phases and elements may have used any of our builds. Put on one zero, their energies agreed within 0.13 meV per atom in nine of ten, but about one magnetic run in fifty ended in another state."}, "notes": ["The moments are spins alone, and a site's is that within a sphere whose radius is about 0.4 of its atom's shortest bond. That holds only a third to three quarters of a 4d or 5d ion's spin.", "A label such as Cl1 counts that element's sites, in the structure's order.", "The values with spin–orbit coupling rest on a further run, with no atom moved and the spins started along c. All the others leave it out.", "The ground state's band edges weren't searched for again with spin–orbit coupling, so its gap with that may be too wide. The ground state's two gaps alone don't show whether spin–orbit coupling has inverted the bands.", "Without a U, the gap in r²SCAN+rVV10 of a compound with moments on an open d shell can be several times too narrow.", "The magnetic orders were compared without spin–orbit coupling, which is strong on Ir, and can change which is lowest."], "caution": "Some of these results are doubtful; see the notes after them.", "values": {"magnetic_order": "antiferromagnetic", "kind_of_order_is_decided_in_this_method": true, "net_moment_μB_per_formula_unit": 0.0, "site_moments_μB": {"Ir": [0.85, -0.85], "Cl1": [0.13, -0.13], "Cl2": [0.04, -0.04], "Cl3": [0.06, -0.06]}, "with_spin_orbit": {"sizes_of_spin_moments_μB": {"Ir": 0.71}}, "without_it_on_the_same_k_points": {"sizes_of_spin_moments_μB": {"Ir": 0.85}}, "list_of_orders": [{"order": "the ground state's order (spins opposed in all of the Ir–Ir pairs at 6.21 Å and 1/3 at 6.80 Å)", "energy_meV_per_magnetic_atom": -23}, {"order": "spins opposed in all of the Ir–Ir pairs at 6.21 Å and half at 6.80 Å", "energy_meV_per_magnetic_atom": -21}, {"order": "spins opposed in all of the Ir–Ir pairs at 6.21 Å and 2/3 at 6.80 Å", "energy_meV_per_magnetic_atom": -18.5}, {"order": "spins opposed in half of the Ir–Ir pairs at 6.21 Å and half at 6.80 Å", "energy_meV_per_magnetic_atom": -6.2}, {"order": "parallel spins", "energy_meV_per_magnetic_atom": 0}]}, "structure": {"cell": {"a": 9.379, "b": 8.032, "c": 11.067, "beta": 97.95}, "sites": [["K", "4e", 0, 0.4943, 0.25], ["Ir", "4c", 0.25, 0.25, 0], ["Cl", "8f", 0.0244, 0.1739, 0.9154], ["Cl", "8f", 0.1792, 0.4753, 0.5151], ["Cl", "8f", 0.1921, 0.1896, 0.193]], "relaxed_in": "r²SCAN+rVV10", "starting_structure": "a calculated one from the Alexandria database"}, "ground_state": {"method": "r²SCAN+rVV10", "program": "dft", "energy_above_hull_meV_per_atom": 23}, "notes_on_the_results": {"notes": ["By their coarse meshes of k-points, the list's energies can be several meV off.", "Spins are opposed in all of the Ir–Ir pairs at 6.17 Å and in all at 6.74 Å. The spins form alternating (100) layers, 4.6 Å apart. With its spins parallel, the net moment is 2.00 μB per formula unit, which counts the spin outside the spheres too.", "This is the lowest state found from 13 collinear starts. The list's distances and energies, per Ir, are from rougher runs with fewer k-points, on the structure relaxed from parallel spins. With the two compared states relaxed and with the full k-points, this state lies 26 meV per Ir below parallel spins. The list leaves out further states, from +1.1 up.", "By the formula's charges, its Ir has four 5d electrons, and in an octahedron spin–orbit coupling usually leaves such an ion with no moment (J = 0). So the real crystal may well have no moments on Ir, and no order of them. In our tests K₂OsBr₆ and Ba₂YIrO₆ kept their moments even with the coupling, though both are really non-magnetic (Warzanowski et al., doi:10.1103/PhysRevB.108.125120, 2023; and Hammerath et al., arXiv:1707.06027, 2017)."]}}